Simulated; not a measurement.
{"formula": "Fe2SiO4", "space_group": "Pmc2_1", "property": "relaxed structure and ground state", "method": {"name": "rev-vdW-DF2", "program": "VASP 6.6.1", "in_general": "The crystal is relaxed with density functional theory in VASP, a plane-wave PAW code, using rev-vdW-DF2, a nonlocal van der Waals functional, with spin. DFT starts from a learned potential's guess (PET-MAD or PET-OMat) where that lies near the starting structure, and from the starting structure too where the guess goes far. A few collinear magnetic orders are tried wherever a moment survives, and the relaxation keeps the starting symmetry unless such an order lowers it. All this is at 0 K, for perfectly ordered crystals, without zero-point energy, spin–orbit coupling or a Hubbard U. VASP gives the energies, forces and stresses, and our own optimiser moves the atoms and the cell, with the stress corrected for the finite cutoff.", "caveats": ["This functional's exchange is a GGA's, which makes a magnetic insulator's gap far too narrow, or closes it. In our test rev-vdW-DF2 gave NiCl₂ 1.0 eV, where HSE06 gave 4.2.", "The ground state's runs didn't search the filling of the open d or f shell, so a state of lower energy, perhaps with a gap, may have been missed."]}, "notes": ["This functional's exchange is a GGA's, which makes a magnetic insulator's gap far too narrow, or closes it. In our test rev-vdW-DF2 gave NiCl₂ 1.0 eV, where HSE06 gave 4.2."], "values": {"volume_Å3_per_atom": 10.67, "density_g_per_cm3": 4.53, "formation_energy_eV_per_atom": -1.767, "band_gap_eV": 0.0, "magnetic_order": "antiferromagnetic", "net_spin_moment_μB_per_formula_unit": 0.0, "largest_atomic_spin_moment_μB": 3.36}, "structure": {"cell": {"a": 5.852, "b": 4.955, "c": 10.302}, "sites": [["Fe", "2a", 0, 0.2299, 0], ["Fe", "2b", 0.5, 0.2674, 0.4525], ["Fe", "4c", 0.2204, 0.2416, 0.7216], ["Si", "2a", 0, 0.3281, 0.3242], ["Si", "2b", 0.5, 0.1817, 0.1345], ["O", "2a", 0, 0.0014, 0.3289], ["O", "2a", 0, 0.4365, 0.1715], ["O", "2b", 0.5, 0.0435, 0.2812], ["O", "2b", 0.5, 0.4885, 0.6335], ["O", "4c", 0.2216, 0.4792, 0.3919], ["O", "4c", 0.2798, 0.0287, 0.0624]], "relaxed_in": "rev-vdW-DF2", "starting_structure": "a measured one from the Crystallography Open Database", "before_relaxation": {"space_group": "Pnma", "cell": {"a": 10.471, "b": 6.086, "c": 4.818}, "sites": [["Fe", "4a", 0, 0, 0], ["Fe", "4c", 0.22, 0.25, 0.4853], ["Si", "4c", 0.4025, 0.25, 0.9292], ["O", "4c", 0.0471, 0.25, 0.7076], ["O", "4c", 0.4072, 0.25, 0.2687], ["O", "8d", 0.1637, 0.5383, 0.2884]]}}, "measured": ["Measured at 293 K, in space group Pnma: a = 10.471 Å, b = 6.086 Å and c = 4.818 Å (Smyth, American Mineralogist 60, 1092, 1975; COD 9000469). The relaxed volume is 2.7% smaller. The relaxed crystal is less symmetric than the measured one: its cell's shape differs by strains of up to 3.7%, and its atoms are displaced by up to 0.19 Å."], "notes_on_the_results": {"notes": ["Relaxed Fe₂SiO₄: space group Pmc2_1, 28 atoms in the primitive cell, 10.67 Å³ per atom, 4.53 g/cm³", "The crystal began in space group Pnma with 28 atoms in the primitive cell, and lost some of that symmetry.", "Neighbours: Fe1 has 6 O at 2.02 to 2.24 Å [FeO₆ octahedron, uneven bonds, angles 71 to 108°]. Fe2 has 6 O at 2.04 to 2.26 Å [FeO₆ octahedron, uneven bonds, angles 70 to 106°]. Fe3 has 6 O at 2.08 to 2.25 Å and 1 Fe at 2.58 Å [FeO₆ octahedron, angles 72 to 113°]. Si1 and Si2 have 4 O at 1.62 to 1.67 Å [SiO₄ tetrahedron, angles 101 to 117°]. O1, O2, O3, O4, O5 and O6 have 1 Si at 1.62 to 1.67 Å and 3 Fe at 2.02 to 2.26 Å. The shortest Fe–Si distance is 2.71 Å and Si–Si 3.59 Å.", "Formation energy: −1.767 eV per atom, from ferromagnetic bcc Fe (space group Im-3m), Si (space group Fd-3m) and O₂ molecules.", "Magnetism: antiferromagnetic, with no net moment. Spins are parallel out to 3.27 Å, and opposed in all of the Fe1–Fe3 pairs at 3.51 Å and in all at 3.71 Å. The spins form alternating (010) layers, 2.5 Å apart. The moments within atomic spheres, whose radii are about 0.4 of each atom's shortest bond and so grow with it, are Fe3 ±3.21, Fe1 ±3.36, Fe2 ±3.36, O2 ±0.03, O1 ±0.12, O4 ±0.10 μB.", "This is the lowest state found from 30 collinear starts. On the structure to which parallel spins first relaxed, rougher runs with fewer k-points give the states these energies in meV per Fe, by the share of Fe–Fe pairs that are opposed: this order (none at 2.99 Å, none at 3.20 Å, all at 3.64 Å and none at 5.53 Å), −32; none at 2.99 Å, 1/4 at 3.20 Å, 3/4 at 3.64 Å and half at 5.53 Å, −13.8; none at 2.99 Å, half at 3.20 Å, half at 3.64 Å and none at 5.53 Å, −12.1; none at 2.99 Å, half at 3.20 Å, half at 3.64 Å and all at 5.53 Å, −10.0; parallel, 0; all at 2.99 Å, half at 3.20 Å, half at 3.64 Å and all at 5.53 Å, +27. With each relaxed and with the full k-points, this state lies 36 meV per Fe below parallel spins. The list leaves out further states, from −6.4 up.", "Parallel spins gain 22 meV per Fe by a distortion that changes the crystal's symmetry, to which an opposed order led, and the comparison allows for that.", "Band gap (rev-vdW-DF2): none, or under 0.05 eV, as the valence and conduction bands touch or nearly do. They are at most 0.03 eV apart, and the search goes no further. The density of states at the Fermi level, averaged over about 0.1 eV, is 0.44 per eV per atom."]}, "run_times": {"this_calculation": ["The learned potential PET-OMat, first guess at the structure, which DFT may not use (28 atoms): 15 s on 4 vCPUs (AMD EPYC).", "VASP, rev-vdW-DF2 single point, 41 runs: from 93 s (28 atoms, 48 k-points, light settings) to 36 min (28 atoms, 48 k-points, spin-polarised, light settings) on 32 vCPUs, summing to 5.3 h.", "The learned potential PET-OMat, finite-difference Hessian to precondition DFT's relaxation, 6 runs (28 atoms): 6 to 17 s each on 4 vCPUs (AMD EPYC), summing to 62 s.", "VASP, rev-vdW-DF2 relaxation, 6 runs (28 atoms, 90 k-points, spin-polarised): from 25 min (5 steps) to 2.9 h (11 steps) on 32 vCPUs, summing to 6.5 h.", "VASP, rev-vdW-DF2 single point with band energies (28 atoms, 150 k-points, bands at 151 k-points, spin-polarised): 29 min on 32 vCPUs (AMD EPYC).", "Together these used 394 vCPU-hours."]}}